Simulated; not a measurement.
{"formula": "CaHfNbIr2", "space_group": "I-4m2", "property": "optical response and colour of a metal", "method": {"name": "r²SCAN", "program": "dft", "known_error": "In our tests on 21 metals, its reflectance near 633 nm missed the measured one by 4 percentage points in the median, but by 19 to 28 in copper, TiN and AuAl₂, and in an earlier test by 38 in VN."}, "notes": ["The spectrum is that of independent particles, without local fields or spin–orbit coupling. The free electrons' damping isn't calculated, but taken as 0.1 eV. The transitions between bands are smeared by 0.1 eV, and their lifetimes, which would smooth peaks and dips, are left out.", "A reflectance is a flat surface's at normal incidence, and the colour is that of its mirror reflection in daylight. They and ε are means over polarisations. The film is free-standing and has that mean ε, and the sunlight is AM1.5G. The sphere is far smaller than the wavelength, and a value for a range is a mean over photon energy.", "The lowest plasmon is taken as the first energy at which ε₁ rises through zero with an ε₂ under 2, or under 5 if that zero is sharp. The strongest peak of energy loss can lie far higher. Over 8 eV ε₁ often grazes zero, so the plasmon can be many eV wide, and another zero could have counted. Its energy hasn't been tested against measurement."], "structure": {"cell": {"a": 4.463, "c": 10.661}, "sites": [["Ca", "2a", 0, 0, 0], ["Hf", "2c", 0, 0.5, 0.25], ["Nb", "2d", 0, 0.5, 0.75], ["Ir", "4e", 0, 0, 0.3797]], "relaxed_in": "r²SCAN", "starting_structure": "a calculated one from the Alexandria database"}, "values": {"unscreened_plasma_energy_of_free_electrons_eV": 3.38, "least_unscreened_plasma_energy_over_polarisations_eV": 3.3, "polarisation_of_plasmon_and_onset": "none, as they are those of the mean ε", "lowest_plasmon_eV": 13.08, "interband_onset_eV": null, "reflectance_percent": {"450 nm": 40, "550 nm": 40, "633 nm": 44, "650 nm": 46}, "permittivity_at_633_nm": {"ε1": 2.1, "ε2": 12}, "interband_ε2": {"0.5 eV": 48, "0.75 eV": 38, "1 eV": 30, "1.25 eV": 17, "1.5 eV": 15, "2 eV": 12, "3 eV": 11, "5 eV": 12}, "colour_CIELAB": {"L*": 70, "a*": 2, "b*": 1, "C*": 2}, "sunlight_absorbed_by_an_opaque_piece_percent": 51, "daylight_through_a_10_nm_film_percent": 36, "width_of_hyperbolic_range_eV": 0.0, "absorption_of_a_small_sphere_in_water_um2_per_um3": {"400 to 700 nm": 15, "700 to 1350 nm": 7.1}, "mean_interband_ε2_from_800_to_2500_nm": 29}, "ground_state": {"method": "r²SCAN", "program": "dft", "energy_above_hull_meV_per_atom": 8, "magnetic_order": "none"}, "notes_on_the_results": {"notes": ["The free electrons' plasma energy is 3.38 eV (3.3 across c and 3.5 along c). The mean ε₁ first rises through zero at 1.41 eV, but with an ε₂ of 15 that is too damped to count as a plasmon. The lowest zero that is sharp, or has little loss, is the plasmon at 13.08 eV.", "Up to 8 eV, the mean ε₂ of the transitions between bands has a local peak of 14 at 4.2 eV. It is already over 1 at 0.3 eV, the lowest energy that is looked at, so no onset is given. A clear window, in which it stays under 1 just above the plasmon, is looked for only where the plasmon lies under 5 eV.", "At 633 nm, by axis, ε is 4.9 + 12i across c and −3.6 + 13i along c. Depending on the polarisation, it reflects 40% across c and 53% along c, a contrast of 13 points.", "The absorption of a small sphere of it in water has no strong, clear peak between 0.5 and 5 eV, but rises to 39 μm² per μm³ by 5 eV. The sphere's plasmon needs ε₁ near −3.5 and a small ε₂.", "From 4.67 eV to 5.51 eV, ε₁ is negative for one polarisation and positive for another, and that is the widest of several such stretches. But to count as hyperbolic it has to be larger in size than ε₂ in both, and no such range is 0.05 eV wide. Within that stretch it comes nearest at 5.36 eV, where ε is 2.2 + 13i across c and −2.0 + 9.7i along c."]}, "run_times": {"this_property": ["r²SCAN single point with independent-particle optics (5 atoms, 576 k-points, 98 bands, k·p interpolation between the k-points): 67 s on 4 vCPUs (AMD EPYC)."]}}